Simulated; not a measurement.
{"formula": "TlScP2S7", "space_group": "C2", "property": "relaxed structure and formation energy", "method": {"name": "r²SCAN+rVV10", "program": "our DFT code", "known_error": "On compounds with a large volume per atom in our tests, it missed measured formation enthalpies by 0.06 eV per atom and volumes by 1.7% on average. Its competing phases and elements may have used any of our builds. Put on one zero, their energies agreed within 0.13 meV per atom in nine of ten, but about one magnetic run in fifty ended in another state."}, "notes": ["The values with spin–orbit coupling rest on a further run, with no atom moved. All the others leave it out. In our tests on six compounds, our DFT code and VASP differed by 0.01 eV per atom on average in the coupling's effect on the formation energy.", "The hull is built from a list of measured and predicted phases of these elements, in the same method. Most of those were relaxed by a learned potential and then loosely by DFT, which in a few left the potential's cell as it was.", "In our tests the cohesive energies of 22 transition metals missed by 0.4 eV per atom on average, and a compound carries its elements' errors in proportion.", "Without spin–orbit coupling, which lowers free atoms of Tl, Pb, Bi and Po, the cohesive energy is too high.", "A label such as S1 counts that element's sites, in the structure's order.", "Our list of phases has no other structure of this formula, so none was compared.", "The gap in r²SCAN+rVV10 is typically 20 to 30% too narrow, by our tests."], "structure": {"cell": {"a": 8.668, "b": 9.837, "c": 6.256, "beta": 98.15}, "sites": [["Tl", "2a", 0, 0, 0], ["Sc", "2b", 0, 0.3864, 0.5], ["P", "4c", 0.1972, 0.7382, 0.5912], ["S", "2b", 0, 0.8688, 0.5], ["S", "4c", 0.1368, 0.5739, 0.7523], ["S", "4c", 0.168, 0.3601, 0.1988], ["S", "4c", 0.2012, 0.2108, 0.6758]], "relaxed_in": "r²SCAN+rVV10", "before_relaxation": {"source": "a calculated one from the Materials Project", "space_group": "C2", "cell": {"a": 8.748, "b": 10.065, "c": 6.543, "beta": 99.08}, "sites": [["Tl", "2a", 0, 0, 0], ["Sc", "2b", 0, 0.4075, 0.5], ["P", "4c", 0.1993, 0.758, 0.5887], ["S", "2b", 0, 0.8848, 0.5], ["S", "4c", 0.1409, 0.5947, 0.7417], ["S", "4c", 0.1655, 0.3798, 0.21], ["S", "4c", 0.2015, 0.2344, 0.6677]]}}, "values": {"formation_energy_eV_per_atom": -0.794, "energy_above_hull_meV_per_atom": 0, "cohesive_energy_eV_per_atom": 3.99, "band_gap_eV": 2.18, "gap_is_direct": false, "least_direct_gap_eV": 2.26, "density_g_per_cm3": 3.37, "volume_Å3_per_atom": 24.0, "magnetic_order": "none", "formation_energy_with_spin_orbit_eV_per_atom": -0.777, "band_gap_with_spin_orbit_eV": 2.16, "least_direct_gap_with_spin_orbit_eV": 2.25, "dimensions_of_bonding": 3, "is_polar": true, "nearest_neighbours_Å": {"P–S": 2.01, "Sc–S": 2.55, "Tl–S": 3.38}, "neighbours": {"Tl": "10 S at 3.38 to 3.96 Å [2 more S at 4.17 Å]", "Sc": "6 S (2 at 2.55, 2 at 2.59 and 2 at 2.60 Å) [ScS₆ octahedron, angles 80 to 105°]", "P": "4 S (2 at 2.01, 1 at 2.02 and 1 at 2.15 Å)", "S1": "2 P at 2.15 Å (107° apart) and 2 Tl at 3.38 Å", "S2 and S4": "1 P at 2.01 Å, 1 Sc at 2.59 to 2.60 Å (P–S–Sc 85 to 113°) and 1 Tl at 3.39 to 3.53 Å", "S3": "1 P at 2.02 Å, 1 Sc at 2.55 Å (P–S–Sc 85°) and 2 Tl at 3.57 and 3.96 Å"}, "shortest_distances_of_other_pairs_Å": {"Tl–P": 4.13}, "lowest_mixture_of_other_formulas": [{"formula": "ScPS4", "space_group": "P-1", "share_of_atoms": 0.545, "formation_energy_eV_per_atom": -1.094, "structure_is_from": "the Materials Project"}, {"formula": "Tl2P2S6", "space_group": "Immm", "share_of_atoms": 0.455, "formation_energy_eV_per_atom": -0.418, "structure_is_from": "the Materials Project"}], "energy_above_that_mixture_meV_per_atom": -7}, "notes_on_the_results": {"notes": ["DFT reaches this structure both by itself and after a learned potential has taken the relaxation's first steps. No distortion of lower symmetry was looked for, except any that an order of spins or orbitals brings, so the crystal may be unstable against one.", "Through its 10 S, Tl shares edges with 2 Sc and 4 P, and corners with 6 Tl, 4 Sc and 4 P. Through its 6 S, Sc shares edges with 2 Tl and 2 P, and corners with 4 Tl and 2 P. Through its 4 S, P shares edges with 2 Tl and 1 Sc, and corners with 2 Tl, 1 Sc and 1 P (P–S–P 107°).", "The formation energy is relative to hcp Tl, hcp Sc (ferromagnetic in r²SCAN+rVV10, unlike the real metal; the moments lower that metal by about 40 meV per Sc atom), black P (measured enthalpies usually start from red P or else from white P, which lies higher) and orthorhombic S₈.", "No moments survive from a start with parallel spins.", "The band gap is indirect, from the zone-boundary point k = (0, 0, 0.5) to a point near k = (0.04, 0, −0.25). At their nearest, the two edges' k-points lie 0.25 Å⁻¹ apart. The least direct gap lies at the zone-boundary point k = (0, 0, 0.5). Here k is in the reciprocal axes of the conventional cell."]}, "run_times": {"relaxation_and_ground_state": ["Our DFT code, r²SCAN+rVV10 single point, 3 runs (11 atoms): from 16 s (24 k-points) to 18 s (36 k-points, spin-polarised) on 4 vCPUs, summing to 51 s.", "Our DFT code, r²SCAN+rVV10 relaxation, 2 runs (11 atoms): 12 s (36 k-points, 10 steps) and 13 s (150 k-points, 2 steps) on 16 vCPUs (AMD EPYC).", "Our DFT code, r²SCAN+rVV10 relaxation, 2 runs (11 atoms, 24 k-points): 16 s (7 steps) and 25 s (6 steps) on 4 vCPUs.", "Our DFT code, r²SCAN+rVV10 single point with band energies (11 atoms, 36 k-points, bands at 102 k-points): 8 s on 16 vCPUs (AMD EPYC).", "Our DFT code, r²SCAN+rVV10 single point with band energies (11 atoms, 36 k-points, bands at 40 k-points): 38 s on 4 vCPUs (Intel Xeon).", "Our DFT code, r²SCAN+rVV10+SOC single point with band energies (11 atoms, 24 k-points, bands at 11 k-points): 10 s on 16 vCPUs (AMD EPYC).", "Together these used 20 vCPU-minutes."]}}